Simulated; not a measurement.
{"formula": "Mn2InTaO6", "space_group": "R3", "property": "band gap and magnetic moments under pressure", "method": {"name": "r²SCAN+U (U = 1.7 eV on Mn), from cells of slightly less and more volume with the shape and atoms relaxed, at 0 K", "program": "dft", "known_error": "In our tests of r²SCAN on nine mostly stiff crystals without moments, the gap's dE/d ln V was on average 1.0 eV from the measured one and its dE/dP 7 meV per GPa, though a soft crystal's error per GPa can be many times that, and those tests say nothing of a magnet's slopes."}, "notes": ["The slopes leave out spin–orbit coupling, which can change them.", "The remaining notes are on the crystal's structure and ground state.", "In our tests on oxides of divalent Mn or Ni, the gap in r²SCAN with a U was mostly too narrow, by up to 1.8 eV.", "r²SCAN+U can choose the wrong magnetic order, or give one to a crystal that really has none."], "caution": "Some of these results are doubtful; see the notes after them.", "values": {"gap_slope_with_pressure_meV_per_GPa": null, "gap_slope_with_log_volume_eV": null, "least_direct_gap_slope_with_log_volume_eV": null, "log_moment_slope_with_log_volume": 0.09, "hydrostatic_bulk_modulus_GPa": 174}, "structure": {"cell": {"a": 5.389, "c": 14.215}, "sites": [["Mn", "3a", 0, 0, 0], ["Mn", "3a", 0, 0, 0.4966], ["In", "3a", 0, 0, 0.7178], ["Ta", "3a", 0, 0, 0.2148], ["O", "9b", 0.0001, 0.3727, 0.9484], ["O", "9b", 0.0539, 0.6829, 0.7868]], "relaxed_in": "r²SCAN+U (U = 1.7 eV on Mn)", "starting_structure": "a calculated one from the Alexandria database"}, "ground_state": {"method": "r²SCAN+U", "program": "dft", "energy_above_hull_meV_per_atom": 21, "band_gap_eV": 2.78, "band_gap_with_spin_orbit_eV": 2.77, "magnetic_order": "ferrimagnetic"}, "notes_on_the_results": {"notes": ["With 2% less and more volume (steps of 0.02 in ln V), and the shape and atoms relaxed, in the same magnetic order, the pressure changes by +3.64 and −3.33 GPa, which is a bulk modulus of 174 GPa. Each 1% of volume changes a by 0.27% and c by 0.45%.", "The r²SCAN+U gap changes by +24 meV when squeezed and by −43 meV when stretched. Those make no single slope. The squeezed side alone gives a dE/d ln V of −1.21 eV and the stretched side −2.13, and neither counts as a result.", "The least direct gap changes by +25 meV when squeezed and by −44 meV when stretched. Those make no single slope. The squeezed side alone gives a dE/d ln V of −1.27 eV and the stretched side −2.18, and neither counts as a result.", "The integral of the spin density's size, which is 0.97 μB per atom, changes by −0.19% when squeezed and by +0.18% when stretched, so d ln m/d ln V is 0.09."]}, "run_times": {"this_property": ["r²SCAN+U relaxation in a fixed cell, 5 runs (10 atoms, 7×7×7 k-mesh, spin-polarised): from 15 s (6 steps) to 26 s (7 steps) on 16 vCPUs (AMD EPYC), summing to 1.7 min.", "r²SCAN+U single point with band energies, 3 runs (10 atoms, 7×7×7 k-mesh, spin-polarised): from 10 s to 11 s (both of those: bands at 55 k-points) on 16 vCPUs (AMD EPYC), summing to 32 s.", "Together these used 36 vCPU-minutes."]}}